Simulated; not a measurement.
{"formula": "Mg2O(SO4)", "space_group": "C2/m", "property": "elastic stiffness", "method": {"name": "r²SCAN, from the stresses under strains of about 1% with the atoms relaxed, at 0 K", "program": "dft", "known_error": "In our tests of r²SCAN on semiconductors and insulators without moments, the bulk modulus was typically 6% from the measured one (167 crystals), and the shear modulus 4%, mostly too high (57)."}, "notes": ["The constants are the independent ones, in Voigt's notation, with x along a and y in the plane of a and b.", "The first three moduli are a polycrystal's, as Hill's means of Reuss's and Voigt's bounds, and they give the sound speeds and the Debye temperature. The hydrostatic bulk modulus is a single crystal's, in the limit of zero pressure. The minimum conductivity is Cahill's estimate of what vibrations alone would carry in the same solid fully disordered, at high temperature, and isn't the crystal's.", "An elastically stable crystal can still have unstable vibrations.", "The remaining notes are on the crystal's structure and ground state.", "The gap in r²SCAN is typically 20 to 30% too narrow, by our tests."], "caution": "Some of these results are doubtful; see the notes after them.", "structure": {"cell": {"a": 9.616, "b": 6.316, "c": 7.85, "beta": 122.18}, "sites": [["Mg", "4e", 0.25, 0.25, 0], ["Mg", "4i", 0.0714, 0, 0.2095], ["S", "4i", 0.3839, 0, 0.7054], ["O", "4i", 0.1578, 0, 0.0384], ["O", "4i", 0.2666, 0, 0.4891], ["O", "4i", 0.2977, 0, 0.8158], ["O", "8j", -0.0089, 0.3095, 0.7639]], "relaxed_in": "r²SCAN", "starting_structure": "a calculated one from the Open Quantum Materials Database"}, "values": {"bulk_modulus_GPa": 64.7, "shear_modulus_GPa": 36.2, "young_modulus_GPa": 91.5, "poisson_ratio": 0.26, "elastically_stable": true, "elastic_constants_GPa": {"C11": 116, "C12": 31.3, "C13": 42.3, "C22": 190, "C23": 42.5, "C33": 165, "C44": 36.2, "C55": 23.3, "C66": 43.7, "C15": 10.9, "C25": 28.5, "C35": 34.9, "C46": 20.2}, "density_g_per_cm3": 2.64, "hydrostatic_bulk_modulus_GPa": 51.3, "bulk_modulus_bounds_GPa": [51.3, 78.1], "shear_modulus_bounds_GPa": [28.0, 44.3], "universal_anisotropy_index": 3.4, "bulk_over_shear_modulus": 1.79, "young_moduli_along_x_y_z_GPa": [103, 152, 107], "linear_compressibilities_along_x_y_z_per_TPa": [6.35, 5.72, 7.42], "longitudinal_sound_speed_km_per_s": 6.54, "transverse_sound_speed_km_per_s": 3.7, "mean_sound_speed_km_per_s": 4.11, "debye_temperature_K": 526, "minimum_lattice_thermal_conductivity_W_per_m_K": 1.4}, "ground_state": {"method": "r²SCAN", "program": "dft", "energy_above_hull_meV_per_atom": 50, "magnetic_order": "none"}, "notes_on_the_results": {"notes": ["The crystal is so anisotropic that its polycrystal's moduli are only a rough guide."]}, "run_times": {"this_property": ["r²SCAN relaxation in a fixed cell for the elastic constants, 7 runs (16 atoms, 100 k-points): from 5 s (3 steps) to 23 s (5 steps) on 16 vCPUs (AMD EPYC), summing to 1.8 min.", "r²SCAN relaxation in a fixed cell for the elastic constants, 2 runs (16 atoms, 100 k-points): 24 s (4 steps) and 30 s (5 steps) on 4 vCPUs (AMD EPYC).", "Together these used 32 vCPU-minutes."]}}